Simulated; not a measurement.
{"formula": "LiNiSnO4", "space_group": "Imma", "property": "effective masses", "method": {"name": "r²SCAN+U without spin–orbit coupling or phonons, as the bare bands' conductivity masses, averaged over each edge's carriers at 300 K", "program": "The DFT code and BoltzTraP2 26.3.1", "known_error": "We have no test on magnets, whose masses depend strongly on the functional and the U."}, "notes": ["A carrier's mass is the harmonic mean over directions.", "The distance to the next band is the least at one k-point, among the states within 0.1 eV of the edge.", "A density-of-states mass is that of one band with both spins which would hold as many carriers.", "The moments are held in their order, which a real crystal may have lost at 300 K. Another order, even of nearly the same energy, can halve or double a heavy mass.", "These masses can depend strongly on the U, and with the same U two codes differed by a quarter in one of our tests. Real carriers in such a crystal may hop as small polarons, which are left out.", "Coordinates of k are in the reciprocal axes of the conventional cell.", "The remaining notes are on the crystal's structure and ground state.", "In our tests on oxides, the gap in r²SCAN with a U missed measured ones by 0.5 eV on average, and was about as often too wide as too narrow.", "r²SCAN+U can choose the wrong magnetic order, or give one to a crystal that really has none."], "caution": "Some of these results are doubtful; see the notes after them.", "values": {"electron_mass_mₑ": 2.3, "electron_masses_by_direction_mₑ": {"along a": 1.3, "along b": 3.6, "along c": 3.7}, "electron_density_of_states_mass_mₑ": 3.4, "effective_density_of_conduction_states_at_300_K_per_cm3": 1.5e+20, "conduction_bottom_at": "near k = (0.44, 0.5, 0.5)", "distance_to_the_next_conduction_band_of_its_spin_eV": 0.0, "distance_to_the_conduction_bottom_of_the_other_spin_eV": 1.64, "hole_mass_mₑ": 2.1, "hole_masses_by_direction_mₑ": {"along c": 1.4, "along b": 2.9, "along a": 3.0}, "hole_density_of_states_mass_mₑ": 1.8, "effective_density_of_valence_states_at_300_K_per_cm3": 5.8e+19, "valence_top_at": "Γ", "distance_to_the_next_valence_band_of_its_spin_eV": 0.0, "distance_to_the_valence_top_of_the_other_spin_eV": 0.7}, "structure": {"cell": {"a": 5.716, "b": 6.155, "c": 8.746}, "sites": [["Li", "4e", 0, 0.25, 0.6275], ["Ni", "4c", 0.25, 0.25, 0.25], ["Sn", "4a", 0, 0, 0], ["O", "8h", 0, 0.0419, 0.2387], ["O", "8i", 0.2372, 0.25, 0.0042]], "relaxed_in": "r²SCAN+U (U = 2.4 eV on Ni)", "starting_structure": "a calculated one from the Materials Project"}, "ground_state": {"method": "r²SCAN+U", "program": "dft", "energy_above_hull_meV_per_atom": 40, "magnetic_order": "ferromagnetic"}, "notes_on_the_results": {"notes": ["The gap of these bands, 0.54 eV, is well under HSE06's, 2.05, but HSE06 can overstate the gaps of such compounds, so either may be the nearer.", "The real crystal may be a metal, without these band edges.", "The remaining notes are on the crystal's structure and ground state.", "Learned potentials relaxed some other structures of this formula and put them higher, and DFT didn't calculate them, so one may still be lower."]}, "run_times": {"this_property": ["r²SCAN+U single point with band energies, 6 runs (14 atoms, 320 k-points, spin-polarised): from 15 s (bands at 64 k-points) to 55 s (bands at 320 k-points) on 16 vCPUs (Intel Xeon), summing to 3.2 min.", "BoltzTraP2, band interpolation and Boltzmann transport (14 atoms, 4 bands, 664 irreducible k-points): 30 s on 4 vCPUs (AMD EPYC).", "Together these used 53 vCPU-minutes."]}}